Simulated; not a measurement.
{"formula": "ZnFeO(AsO4)", "space_group": "P2_12_12_1", "property": "orbital make-up of the electronic states", "method": {"name": "r²SCAN+U (U = 2.5 eV on Fe), with Löwdin's projections of the states", "program": "our DFT code", "known_error": "In our tests on eleven compounds of Cr to Ni, VASP's U, which acts on other orbitals than our DFT code's, gave the d states 1 to 9 points more of the valence edge, in one made the lowest empty state another band's, and moved the d states' centre up by up to 0.4 eV and the anion's p down by up to 0.6 in the five where those were compared, while another choice of orbitals often changes a share by 10 to 60% of itself."}, "notes": ["Our DFT code projects the states on free atoms' orbitals, made orthogonal by Löwdin's method, and our own script averages over energy, so counts and shares are approximate.", "A shell's centre is the mean energy of the middle 80% of its filled states, over all its element's atoms, and its marks are the means around their 10% and 90% points. Its count includes its share of the bonds, so a formally empty shell has one too.", "What a shell has below the lowest energy that is counted, as in the 2s bands of N, O and F, is left out, so its count can be short.", "In our tests against measurement (in arXiv:1505.05245 and arXiv:2007.11150), r²SCAN put the d states of Zn and Cd 1.6 to 3.2 eV too high.", "Energies are from the valence-band top, and states are counted down to −12 eV, or −17 for Zn 3d and As 4s. A shell may have gaps between its marks, so its centre is a mean and needn't be a level. Weight in a distant band can pull a mark far out, and the centre too.", "The U lowers the filled states of the shell that it acts on and raises the empty ones, so these figures depend on its size.", "The shares of the highest filled and the lowest empty state are means over any states that are degenerate with them. Those within 0.3 eV can differ, since a flatter band nearby can outweigh that state.", "The rest of the states lies in shells that aren't named, such as most elements' outer s, or in no orbital, as between the atoms. Most metals' empty p shells aren't projected on, so their neighbours' counts and shares take in part of that weight.", "The remaining notes are on the crystal's structure and ground state.", "In our tests on oxides, the gap in r²SCAN with a U missed measured ones by 0.5 eV on average, and was about as often too wide as too narrow.", "r²SCAN+U can choose the wrong magnetic order, or give one to a crystal that really has none."], "caution": "The crystal's structure or ground state is in some doubt; see the notes after the results.", "values": {"filled_shells": {"Zn 3d": {"electrons_per_atom": 9.9, "centre_eV": -4.73, "lower_mark_eV": -5.8, "upper_mark_eV": -2.7}, "Fe 3d": {"electrons_per_atom": 5.6, "centre_eV": -5.74, "lower_mark_eV": -7.1, "upper_mark_eV": -1.8}, "As 4s": {"electrons_per_atom": 0.5, "centre_eV": -9.37, "lower_mark_eV": -9.6, "upper_mark_eV": -6.5}, "As 4p": {"electrons_per_atom": 1.2, "centre_eV": -5.44, "lower_mark_eV": -7.0, "upper_mark_eV": -2.8}, "O 2p": {"electrons_per_atom": 5.1, "centre_eV": -3.08, "lower_mark_eV": -6.7, "upper_mark_eV": -0.9}}, "shares_within_0.3_eV_of_the_valence_band_top_percent": {"O 2p": 71, "Fe 3d": 20, "Zn 3d": 3, "As 4p": 1, "the rest": 5}, "shares_within_0.3_eV_of_the_conduction_band_bottom_percent": {"Fe 3d": 89, "O 2p": 8, "the rest": 2}, "shares_of_the_highest_filled_state_percent": {"O 2p": 74, "Fe 3d": 17, "Zn 3d": 2, "As 4p": 1, "the rest": 5}, "shares_of_the_lowest_empty_state_percent": {"Fe 3d": 92, "O 2p": 5, "As 4s": 1, "As 4p": 1, "the rest": 2}}, "structure": {"cell": {"a": 6.099, "b": 8.106, "c": 8.248}, "sites": [["Zn", "4a", 0.1005, 0.155, 0.182], ["Fe", "4a", 0.2396, 0.7512, 0.0074], ["As", "4a", 0.0116, 0.0845, 0.8176], ["O", "4a", 0.0055, 0.1481, 0.3992], ["O", "4a", 0.0151, 0.3942, 0.597], ["O", "4a", 0.0617, 0.2209, 0.9653], ["O", "4a", 0.222, 0.6367, 0.7793], ["O", "4a", 0.2265, 0.0694, 0.6863]], "relaxed_in": "r²SCAN+U (U = 2.5 eV on Fe)", "starting_structure": "a calculated one from the Materials Project"}, "ground_state": {"method": "r²SCAN+U", "program": "our DFT code", "energy_above_hull_meV_per_atom": 55, "magnetic_order": "antiferromagnetic"}, "notes_on_the_results": {"notes": ["The remaining notes are on the crystal's structure and ground state.", "The crystal's relaxation began in space group P2_1 with 32 atoms in the primitive cell, and ended within 0.03 Å of the higher symmetry of space group P2_12_12_1.", "Started from a learned potential's guess instead, DFT relaxes the crystal into another form, with space group Pmc2_1 and 12.88 Å³ per atom, which is 22 meV per atom lower, and which the energy above the hull doesn't count."]}, "run_times": {"this_property": ["Our DFT code, r²SCAN+U single point with density of states (32 atoms, 36 k-points, 441-point k-mesh for the density of states, spin-polarised): 4.9 min on 16 vCPUs (AMD EPYC)."]}}